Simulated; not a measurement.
{"formula": "V2O5", "space_group": "C2/c", "property": "Seebeck coefficient against doping and temperature", "of": {"carriers": "electrons"}, "method": {"name": "Boltzmann equation at a constant relaxation time, on HSE06's bands with spin–orbit coupling, as our own script fitted them to its levels and r²SCAN's", "program": "The DFT code and BoltzTraP2 26.3.1"}, "notes": ["BoltzTraP2 interpolated the bands from 377 k-points that symmetry leaves distinct, and misses further points near the edges by about 2 meV.", "Each mass is that of one parabolic band with as many electrons and the same conductivity or Seebeck coefficient.", "The values without an axis are for grains of all orientations side by side. In so low a symmetry the axes are the conductivity's principal ones, which are found anew at each doping and temperature.", "While one sign of carrier conducts, the coefficient depends on how the relaxation time changes with energy, and not on its length. The second set of values has scattering in proportion to the density of states, which in doped crystals missed measurements by more, nearly always falling short, and sometimes had the wrong sign.", "Doping only moves the Fermi level in the static crystal's bands, which is crude at 10²¹ per cm³. Phonon drag and polarons are left out, and whether the crystal can be so doped or so heated isn't calculated.", "The remaining notes are on the crystal's structure and ground state.", "A real form can lie above another if it is made at high pressure or temperature. DFT can also misrank two forms, as r²SCAN puts rutile above anatase, and hcp Co above bcc.", "The gap in r²SCAN is typically 20 to 30% too narrow, by our tests."], "caution": "Some of these results are doubtful; see the notes after them.", "structure": {"cell": {"a": 11.847, "b": 4.647, "c": 5.344, "beta": 103.82}, "sites": [["V", "8f", 0.1413, 0.239, 0.2401], ["O", "4e", 0, 0.1146, 0.25], ["O", "8f", 0.1094, 0.4378, 0.9822], ["O", "8f", 0.2039, 0.0679, 0.6327]], "relaxed_in": "r²SCAN", "starting_structure": "a calculated one from the Materials Project"}, "values": {"net_doping_per_cm3": [1e+18, 1e+19, 1e+20, 1e+21], "seebeck_coefficient_microvolt_per_K": {"300 K": [-639, -441, -246, -72], "600 K": [-712, -514, -317, -131], "900 K": [-758, -560, -363, -173]}, "seebeck_coefficient_with_scattering_by_density_of_states_microvolt_per_K": {"300 K": [-603, -406, -214, -52], "600 K": [-679, -481, -284, -99], "900 K": [-720, -521, -324, -132]}, "seebeck_coefficient_by_axis_microvolt_per_K": {"best conducting": {"300 K": [-639, -441, -245, -70], "600 K": [-710, -512, -314, -127], "900 K": [-756, -557, -360, -170]}, "second": {"300 K": [-640, -442, -246, -80], "600 K": [-719, -521, -324, -140], "900 K": [-766, -567, -370, -179]}, "third": {"300 K": [-635, -437, -244, -82], "600 K": [-720, -522, -325, -139], "900 K": [-770, -572, -375, -185]}}, "conductivity_over_relaxation_time_1e18_per_ohm_m_s": {"300 K": [0.021, 0.21, 2.1, 20], "600 K": [0.02, 0.2, 2.0, 18], "900 K": [0.018, 0.18, 1.8, 17]}, "conductivity_over_relaxation_time_by_axis_1e18_per_ohm_m_s": {"best conducting": {"300 K": [0.048, 0.48, 4.8, 44], "600 K": [0.044, 0.44, 4.4, 40], "900 K": [0.04, 0.4, 3.9, 37]}, "second": {"300 K": [0.013, 0.13, 1.3, 12], "600 K": [0.012, 0.12, 1.2, 12], "900 K": [0.012, 0.12, 1.1, 11]}, "third": {"300 K": [0.0029, 0.029, 0.29, 2.8], "600 K": [0.0028, 0.028, 0.28, 2.7], "900 K": [0.0027, 0.027, 0.27, 2.6]}}, "fermi_level_above_the_conduction_band_bottom_eV": {"300 K": [-0.13, -0.07, -0.01, 0.11], "600 K": [-0.31, -0.19, -0.07, 0.09], "900 K": [-0.51, -0.33, -0.15, 0.06]}, "conductivity_mass_in_electron_masses": {"300 K": [1.3, 1.3, 1.3, 1.4], "600 K": [1.4, 1.4, 1.4, 1.6], "900 K": [1.6, 1.6, 1.6, 1.7]}, "seebeck_mass_in_electron_masses": {"300 K": [3.1, 3.1, 3.0, 2.5], "600 K": [2.7, 2.7, 2.7, 2.5], "900 K": [2.6, 2.6, 2.6, 2.5]}, "highest_power_factor_over_relaxation_time_1e10_W_per_m_K2_s": {"300 K": 15, "600 K": 32, "900 K": 50}, "doping_at_that_power_factor_per_cm3": {"300 K": 3e+20, "600 K": 6e+20, "900 K": 1e+21}, "seebeck_coefficient_at_that_power_factor_microvolt_per_K": {"300 K": -159, "600 K": -165, "900 K": -173}, "gap_of_these_bands_eV": 2.63}, "ground_state": {"method": "r²SCAN", "program": "dft", "energy_above_hull_meV_per_atom": 49, "magnetic_order": "none"}, "notes_on_the_results": {"notes": ["The bands are r²SCAN's, corrected by a fit to HSE06's own levels at 43 k-points. Near the edges the fit misses a point that is left out of it by about 6 meV, on average.", "The bands have a gap of 2.63 eV, against a gap of 1.64 eV in r²SCAN with spin–orbit coupling.", "Within 0.3 eV of their bottom, the conduction bands have minima at a point near k = (0.86, 0, −0.24) (2 valleys). Here k is in the reciprocal axes of the conventional cell. Valleys with a barrier of under 15 meV between them count as one.", "The highest power factor is sought among the dopings of 10¹⁷ to 10²¹ per cm³ that give the coefficient the carriers' own sign, and leave the Fermi level within 0.5 eV of the gap. At 900 K it is still rising at one of those limits.", "The remaining notes are on the crystal's structure and ground state.", "The crystal lies 49 meV per atom above another structure of this formula, one from our own calculations in space group P4/n."], "on_the_method": {"known_error": "In our only tests with gaps over 1 eV in r²SCAN, on three oxides and TiCoSb, whose gaps reach 2.2 eV, it fell short of all 14 measured coefficients, typically by a third."}}, "run_times": {"this_property": ["r²SCAN+SOC single point with band energies, 7 runs (14 atoms, 64 k-points): from 8 s (bands at 13 k-points) to 20 s (bands at 91 k-points) on 16 vCPUs (AMD EPYC), summing to 96 s.", "Gaussian-process model of a hybrid's correction to the bands, 3 runs: 1 to 2 s each on 4 vCPUs (AMD EPYC), summing to 5 s.", "HSE06+SOC single point with band energies, 2 runs (14 atoms, 36 k-points, light settings): 85 s (bands at 12 k-points) and 94 s (bands at 18 k-points) on 16 vCPUs (AMD EPYC).", "BoltzTraP2, band interpolation and Boltzmann transport (14 atoms, 12 bands, 377 irreducible k-points): 9 s on 4 vCPUs (AMD EPYC).", "BoltzTraP2, band interpolation and search for valleys (14 atoms, 12 bands, 377 irreducible k-points): 4 s on 4 vCPUs (AMD EPYC).", "Together these used 75 vCPU-minutes."]}}